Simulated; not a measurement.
{"formula": "ZnTe", "space_group": "P4_2/mnm", "property": "lattice thermal conductivity", "of": {"temperature_K": 300}, "method": {"name": "the phonons' Boltzmann equation by relaxation times, with three-phonon and isotope scattering, and wave-like tunnelling between branches, on forces from r²SCAN+rVV10", "program": "The DFT code and phono3py 4.13, with our own scripts for the force constants", "known_error": "In our tests near 300 K, some in PBEsol, crystals that were too anharmonic for this method or had imaginary modes came out at 0.3 to 4 times the measured value."}, "notes": ["The values leave out spin–orbit coupling.", "The remaining notes are on the crystal's structure and ground state.", "The gap in r²SCAN+rVV10 is typically 20 to 30% too narrow, by our tests.", "With spin–orbit coupling a gap in r²SCAN+rVV10 is usually too narrow, so it needn't be nearer the real one than the gap without."], "caution": "Some of these results are doubtful; see the notes after them.", "structure": {"cell": {"a": 7.39, "c": 4.333}, "sites": [["Zn", "4f", 0.1718, 0.1718, 0], ["Te", "4g", 0.1888, 0.8112, 0]], "relaxed_in": "r²SCAN+rVV10", "starting_structure": "a calculated one from the Alexandria database"}, "values": {"conductivity_W_per_m_K": null}, "ground_state": {"method": "r²SCAN+rVV10", "program": "dft", "energy_above_hull_meV_per_atom": 67, "magnetic_order": "none"}, "notes_on_the_results": {"notes": ["The conductivity isn't settled, since the fitted force constants give imaginary phonons, among them one of 6i cm⁻¹ at Γ, moving the atoms mostly perpendicular to c, with 68% of its kinetic energy on Te and 32% on Zn, which may be the fit's error or a real instability.", "With the imaginary modes simply left out, phono3py gives 5.9 W/(m K) at 300 K, as a mean over directions, with principal values from 5.1 to 7.6. That is by relaxation times and tunnelling, and without four-phonon scattering. It may be far off, and counts as no value. In our test in DFT, five real crystals with modes of up to 110i cm⁻¹ came out at 0.3 to 1.9 times their measured conductivities.", "Its harmonic spectrum, by frozen waves, leaves it unsettled whether any mode is imaginary. The lowest came out at 7i cm⁻¹ at Γ.", "The remaining notes are on the crystal's structure and ground state.", "The crystal lies 67 meV per atom above another structure of this formula, a measured one (COD 1540181) in space group F-43m."]}, "run_times": {"this_property": ["Drawing of randomly displaced supercells: 1 s on 4 vCPUs (AMD EPYC).", "r²SCAN+rVV10 single point, 82 runs: from 6 s (24 atoms, 12 k-points) to 30 s (40 atoms, 12 k-points) on 16 vCPUs, summing to 18 min.", "r²SCAN+rVV10 single point, 12 runs (24 atoms): from 21 s to 26 s (both of those: 8 k-points) on 4 vCPUs (Intel Xeon), summing to 5.0 min.", "r²SCAN DFPT permittivity and Born charges with their ground state (8 atoms, 72 k-points, 360-point k-mesh for the density and further k-points of its own for the field's response): 49 s on 16 vCPUs (Intel Xeon).", "phono3py, harmonic phonons, after a fit of force constants to given forces (8 atoms, 1,377 q-points): 12 s on 16 vCPUs (AMD EPYC).", "phono3py, phonon Boltzmann transport by relaxation times with three-phonon scattering, after a fit of force constants to given forces (8 atoms, 1,377 q-points): 83 s on 16 vCPUs (AMD EPYC).", "Together these used 5.9 vCPU-hours."]}}